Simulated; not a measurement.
{"formula": "DyHCl2", "space_group": "P6_3/mmc", "property": "relaxed structure and formation energy", "method": {"name": "r²SCAN+rVV10", "program": "our DFT code", "known_error": "On layered crystals in our tests, it missed measured formation enthalpies by 0.08 eV per atom and volumes by 1.9% on average. Its competing phases and elements may have used any of our builds. Put on one zero, their energies agreed within 0.13 meV per atom in nine of ten, but about one magnetic run in fifty ended in another state."}, "notes": ["A learned potential took the relaxation's first steps, and DFT finished it. No distortion of lower symmetry was looked for, except any that an order of spins or orbitals brings, so the crystal may be unstable against one.", "The hull is built from a list of measured and predicted phases of these elements, in the same method. Most of those were relaxed by a learned potential and then loosely by DFT, which in a few left the potential's cell as it was.", "The formation energy leaves out zero-point energy, which matters with so much hydrogen.", "The formation energy is relative to hcp Dy (taken without spin, though weak 5d moments would lower that metal by about 20 meV per atom in r²SCAN with 4f frozen), H₂ molecules and Cl₂ molecules.", "Our list of phases has no other structure of this formula, so none was compared.", "Dy is calculated as trivalent, with its 4f electrons held in the core, so their moment and levels are left out. Its PAW file is pslibrary's, regenerated with an added f projector that was set by agreement with VASP.", "Holding 4f in the core leaves false steps in formation energy from one lanthanide to the next. The energy above the hull mostly cancels these steps. A frozen 4f shell overstates the lanthanides' contraction. In our r²SCAN tests against measured cells, insulators' volumes were typically 2% too large with Pr or Nd and 1 to 2% too small with Dy to Tm, against 0.5% too large with Y, La or Lu.", "The gap in r²SCAN+rVV10 is usually too narrow, but the 4f levels that are left out, above all Pr's and Tb's, can really lie inside a wide gap, and make the real one narrower still."], "structure": {"cell": {"a": 3.713, "c": 12.933}, "sites": [["Dy", "2b", 0, 0, 0.25], ["H", "2c", "1/3", "2/3", 0.25], ["Cl", "4f", "1/3", "2/3", 0.6148]], "relaxed_in": "r²SCAN+rVV10", "before_relaxation": {"source": "a calculated one from the Open Quantum Materials Database", "space_group": "P6_3/mmc", "cell": {"a": 3.732, "c": 13.719}, "sites": [["Dy", "2b", 0, 0, 0.25], ["H", "2c", "1/3", "2/3", 0.25], ["Cl", "4f", "1/3", "2/3", 0.6224]]}}, "values": {"formation_energy_eV_per_atom": -2.13, "energy_above_hull_meV_per_atom": 0, "band_gap_eV": 4.72, "gap_is_direct": true, "least_direct_gap_eV": 4.72, "density_g_per_cm3": 5.04, "volume_Å3_per_atom": 19.3, "magnetic_order_without_4f_moments": "none", "dimensions_of_bonding": 2, "is_polar": false, "nearest_neighbours_Å": {"Dy–H": 2.14, "Dy–Cl": 2.77}, "neighbours": {"Dy": "3 H at 2.14 Å and 6 Cl at 2.77 Å", "H": "3 Dy at 2.14 Å", "Cl": "3 Dy at 2.77 Å"}, "shortest_distances_of_other_pairs_Å": {"Dy–Dy": 3.71}, "lowest_mixture_of_other_formulas": [{"formula": "DyCl3", "space_group": "Cmcm", "share_of_atoms": 0.5, "formation_energy_eV_per_atom": -2.717, "structure_is_from": "the Materials Project"}, {"formula": "DyH2Cl", "space_group": "R-3m", "share_of_atoms": 0.5, "formation_energy_eV_per_atom": -1.461, "structure_is_by_analogy": true}], "energy_above_that_mixture_meV_per_atom": -41}, "notes_on_the_results": {"notes": ["Through its 3 H and 6 Cl, Dy shares faces with 6 Dy.", "The strongest bonds, judged by their lengths, form layers, and the shortest contact between those is Cl–Cl at 3.66 Å.", "No moments survive from a start with parallel spins.", "The band gap is direct, at Γ."]}, "run_times": {"relaxation_and_ground_state": ["The learned potential PET-OMat, first guess at the structure, which DFT may not use (8 atoms): 8 s on 4 vCPUs (AMD EPYC).", "Our DFT code, r²SCAN+rVV10 single point (8 atoms, 72 k-points, spin-polarised): 9 s on 4 vCPUs (Intel Xeon Platinum 8488C).", "Our DFT code, r²SCAN+rVV10 relaxation, 3 runs (8 atoms): from 7 s (72 k-points, 2 steps) to 9 s (300 k-points, 2 steps) on 4 vCPUs, summing to 25 s.", "Our DFT code, r²SCAN+rVV10 single point with band energies, 2 runs (8 atoms, 72 k-points): 6 s (bands at 3 k-points) and 9 s (bands at 63 k-points) on 4 vCPUs.", "Together these used 3.8 vCPU-minutes."]}}